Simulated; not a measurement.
{"formula": "PbTiO3", "space_group": "Pm-3m", "property": "surface energy and band edges", "of": {"face": "(2 1 1)", "termination": "half a plane of O, with PbTiO at 0.80 Å beneath it as cut"}, "method": {"name": "r²SCAN on a slab, with HSE06 for the band edges that are marked so", "program": "dft", "known_error": "In our tests on ten faces, ionisation energies were on average 0.4 eV off in HSE06 and 0.8 in r²SCAN, and up to 1.1 and 1.7 too low (MgO), and seven faces' affinities 0.3 and 0.4 eV off on average, and up to 0.9 and 1.2; the surface energy is untested."}, "notes": ["The cut leaves half of one plane on each side, and a face that ends in a whole plane can have very different values.", "The cut breaks 26.4 Pb–O (2.78 Å) and 10.5 Ti–O (1.97 Å) bonds per nm², for the two new faces together.", "The slab is bare and stoichiometric. A learned potential (PET-OMat) chose its cut and starting positions, from which r²SCAN relaxed it, with its middle held. A reconstruction may have been missed.", "The remaining notes are on the crystal's structure and ground state.", "A real form can lie above another if it is made at high pressure or temperature. DFT can also misrank two forms, as r²SCAN puts rutile above anatase, and hcp Co above bcc.", "The gap in r²SCAN is typically 20 to 30% too narrow, by our tests."], "caution": "Some of these results are doubtful; see the notes after them.", "values": {"surface_energy_J_per_m2": null, "ionisation_energy_eV": 6.21, "electron_affinity_eV": 4.29, "ionisation_energy_hse06_eV": 6.62, "electron_affinity_hse06_eV": 3.88, "gap_at_face_eV": 1.92, "tensile_surface_stress_averaged_over_directions_N_per_m": -0.8, "outer_atoms_move_out_from_slab_middle_A": {"O": 0.43}}, "measured": ["Measured on PbTiO3 (P4mm): ionisation energy 6.9 eV (valence band maximum relative to vacuum)."], "structure": {"cell": {"a": 3.935}, "sites": [["Pb", "1a", 0, 0, 0], ["Ti", "1b", 0.5, 0.5, 0.5], ["O", "3c", 0, 0.5, 0.5]], "relaxed_in": "r²SCAN", "starting_structure": "a measured one from the Crystallography Open Database", "slab": {"atoms": 55, "thickness_A": 17.7, "surface_cell": {"a": 5.57, "b": 6.82, "gamma": 90.0}}}, "ground_state": {"method": "r²SCAN", "program": "dft", "energy_above_hull_meV_per_atom": 30, "magnetic_order": "none"}, "notes_on_the_results": {"notes": ["Relaxed in a learned potential, the crystal would itself distort in this face's cell. That may have lowered the surface energy by up to 0.11 J/m², so it isn't given as a value. The slab's free planes may have distorted too, so its other values are less sure.", "Relaxing moves O atoms by up to 1.3 Å, so the values are of a face that has rearranged, and may no longer end as it was cut.", "The surface energy isn't converged with thickness: a thinner slab gives 0.85 J/m².", "The surface stress isn't converged with thickness: a thinner slab gives 0.2 N/m.", "The values leave out spin–orbit coupling, which takes the crystal's gap from 1.92 to 1.88 eV, and can move both band edges.", "The remaining notes are on the crystal's structure and ground state.", "The crystal lies 30 meV per atom above another structure of this formula, a measured one (COD 2107521) in space group P4mm."]}, "run_times": {"this_property": ["The learned potential PET-OMat, first guess at the structure, which DFT may not use (5 atoms): 9 s on 4 vCPUs (AMD EPYC).", "The learned potential PET-OMat, screening and relaxations of candidate slabs, 3 runs (at most 128 atoms): from 62 s (1 face) to 4.7 min (7 faces) on 16 vCPUs, summing to 7.5 min.", "r²SCAN relaxation in a fixed cell, 6 runs (cell with vacuum): from 3.6 min (60 atoms, 6 k-points, 6 steps) to 78 min (140 atoms, 6 k-points, 32 steps) on 16 vCPUs (AMD EPYC), summing to 3.2 h.", "r²SCAN relaxation in a fixed cell (35 atoms, 9 k-points, cell with vacuum, 7 steps): 5.4 min on 4 vCPUs (Intel Xeon 6975P-C).", "r²SCAN relaxation in a fixed cell (90 atoms, 6 k-points, cell with vacuum, 11 steps): 42 s on one H100 GPU.", "r²SCAN single point, 13 runs: from 26 s (90 atoms, 2 k-points, cell with vacuum) to 24 min (140 atoms, 35 k-points, cell with vacuum) on 16 vCPUs (AMD EPYC), summing to 46 min.", "r²SCAN single point, 5 runs: from 3 s (10 atoms, 120 k-points) to 2.6 min (35 atoms, 12 k-points, cell with vacuum) on 4 vCPUs, summing to 3.5 min.", "r²SCAN single point with band energies, 4 runs (cell with vacuum): from 2.0 min (55 atoms, 12 k-points, bands at 22 k-points) to 23 min (140 atoms, 6 k-points, bands at 14 k-points) on 16 vCPUs (AMD EPYC), summing to 54 min.", "r²SCAN single point with band energies, 2 runs (5 atoms, bands at 1 k-point): 2 s (108 k-points) and 3 s (128 k-points) on 4 vCPUs (Intel Xeon).", "HSE06 single point, 4 runs: from 4 s (5 atoms, 128 k-points) to 75 min (60 atoms, 4 k-points, cell with vacuum) on 16 vCPUs, summing to 1.8 h.", "HSE06 single point (90 atoms, 2 k-points, cell with vacuum): 13 min on 32 vCPUs (AMD EPYC).", "Together these used 116 vCPU-hours and 42 s of an H100.", "These runs were for 4 cuts of its faces together."]}}